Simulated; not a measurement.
{"material": "amorphous SiO₂/largely crystalline HfO₂ with an oxide layer of 50% Li and 50% Mg", "family": "dipole layers between amorphous silica and largely crystalline hafnia", "design": {"dopant": "Li", "codopant": "Mg", "share": 50}, "added_cations_1e14_per_cm2": {"Li": 3.63, "Mg": 3.63}, "method": "Learned potentials made this structure. NEP89 quenched the two films, and PET-MAD relaxed them, and then, with every mass set to 25 u, melted the middle of the stack at 5000 K, held it at 3200 K for 4.5 ps, cooled it to 1400 K in 9 ps and then to 100 K, and relaxed it. r²SCAN at 500 eV (PAW, Γ point, dipole correction) then relaxed it for up to 12 steps, towards 0.12 eV/Å. Atoms tagged 0 stayed where the potentials put them, and those tagged 2 moved as one body. The undoped stacks' and crystalline oxides' values were calculated beforehand in the DFT code, with the same PAW files. A threshold shift is the vacuum step of a blank, which is the same stack with a layer of HfO₂, less this stack's.", "check_against_measurements": "This method missed its check: for six elements, differences between mean shifts were 0.32 V off, where 0.25 was allowed and predicting no change gives 0.44. That supports a large change's direction, and not its size. The other quantities are unchecked. No measured shift was compared for Li.", "limits": "There is no silicon channel, gate metal or fixed charge, and the layer was put at the interface by hand. The potentials have no explicit long-range electrostatics. PET-MAD's energies favour large dipoles more than r²SCAN's do, so it probably exaggerates differences between layers. The slab's free faces can set its gap. The melt's height is fixed by an assumed volume for each oxide, which the added thickness mostly repeats.", "note": "This is one small glass. Its step scatters from glass to glass by 0.6 to 1.2 V, depending on the layer, so only the mean of many is a prediction. A state's shares are as the DFT code divides it among the atoms, and another division would give other shares.", "zero_of_the_shifts": "The blank only adds HfO₂ to HfO₂, which should shift nothing, yet its vacuum step lies 0.26 ± 0.05 V from that of the stack with no layer, for an unknown cause. So the zero of these shifts is unsure by about that much, and those from the blank were mostly more negative than the measured ones.", "threshold_shift_of_all_cells_V": {"mean": -0.678, "standard_error": 0.085, "cells": 128, "mean_from_the_stack_with_no_layer": -0.414}, "r2SCAN": {"vacuum_step_hafnia_less_silica_eV": 0.457, "slab_gap_eV": 3.419, "highest_filled_state_shares": {"O": 0.94, "Si": 0.01, "Hf": 0.04, "Mg": 0.01, "Li": 0.0}, "lowest_empty_state_shares": {"O": 0.59, "Si": 0.4, "Hf": 0.0, "Mg": 0.0, "Li": 0.01}, "threshold_shift_V": -1.423, "largest_force_left_eV_per_angstrom": 0.176, "dopants": {"Li": {"effective_coordination_number": 3.27, "oxygen_bond_angstrom": 1.947, "share_of_its_oxygens_on_Si": 0.92, "share_of_its_oxygens_on_Hf": 0.33}, "Mg": {"effective_coordination_number": 4.44, "oxygen_bond_angstrom": 2.019, "share_of_its_oxygens_on_Si": 0.5, "share_of_its_oxygens_on_Hf": 0.78}}, "Si_O_Si_bridges": 40, "oxygens_on_one_Si": 16, "O_O_bonds": 0}, "HSE06_on_that_structure": {"vacuum_step_hafnia_less_silica_eV": 0.35, "slab_gap_eV": 4.401}, "structure_from_the_learned_potentials": {"cell_angstrom": [10.5, 10.5, 28.0], "elements": "O Si Si Si O O O Si O O O O O O O Si O O Si Si O O Si O O Si O O Si O Si O Si O Si O O O Si O O O O O Si Si O O O Si O O O O Si O O Si O O O O O Si O Si O Si Si Si O O O O Hf O O O Hf Hf O Hf O Hf Hf O O Hf O O O O Hf O O O O Hf Hf O O O Hf O O Hf O O O O Hf O Hf Hf O O Hf Hf Hf O O O O O O O O O Hf O O Hf Hf Hf Hf O O O O Hf O O O O Mg O O Li Mg Li Mg Mg O Li O O Li O", "tags": "00010101100101010011101101110001011110000001000010010101011110101100010112121211111222221212111212222222112122211212121121221211112122121122211111111111111111", "positions_angstrom": [[7.743, 0.365, 5.78], [9.655, 6.299, 8.399], [7.18, 1.645, 6.655], [8.115, 5.851, 10.893], [1.966, 5.513, 5.982], [2.368, 3.467, 9.841], [10.245, 7.582, 7.614], [1.653, 8.888, 10.569], [2.041, 1.158, 11.26], [6.762, 8.245, 5.586], [7.498, 1.3, 8.233], [7.572, 4.398, 10.716], [8.402, 5.485, 7.748], [4.213, 0.906, 12.605], [0.429, 5.288, 8.321], [9.856, 9.85, 12.53], [3.124, 0.401, 7.007], [3.268, 7.054, 7.745], [5.489, 9.377, 15.589], [4.622, 4.978, 12.841], [5.417, 6.293, 12.249], [9.973, 4.476, 6.029], [5.642, 7.354, 11.08], [2.127, 0.126, 13.938], [5.882, 6.712, 7.573], [9.263, 5.158, 13.553], [7.138, 7.125, 10.508], [5.703, 8.902, 11.653], [1.796, 0.036, 7.876], [5.55, 1.588, 6.456], [4.544, 6.226, 8.331], [1.573, 7.325, 10.368], [3.195, 3.532, 8.423], [9.342, 6.529, 9.939], [10.423, 2.503, 12.539], [0.121, 9.45, 11.066], [9.211, 3.607, 12.891], [1.057, 1.199, 8.771], [6.973, 10.341, 8.782], [4.412, 6.795, 5.446], [4.245, 4.676, 7.949], [9.366, 8.758, 5.594], [4.045, 2.17, 8.532], [4.903, 5.179, 14.422], [7.913, 9.271, 6.175], [8.308, 4.665, 6.351], [7.144, 5.593, 5.547], [2.264, 9.379, 8.922], [0.078, 6.702, 16.599], [2.872, 6.86, 6.167], [5.365, 10.351, 8.424], [4.643, 6.789, 9.857], [7.734, 9.245, 7.824], [2.716, 9.32, 11.698], [6.051, 6.814, 5.961], [0.076, 2.683, 10.887], [7.751, 3.126, 6.325], [6.904, 10.073, 11.778], [10.382, 8.915, 13.71], [5.922, 0.129, 14.629], [0.224, 5.774, 13.926], [1.903, 3.441, 7.411], [8.659, 6.142, 12.399], [0.908, 4.65, 6.888], [5.316, 3.542, 12.531], [2.775, 0.287, 12.452], [0.64, 10.018, 6.905], [0.274, 8.526, 6.414], [4.538, 0.976, 7.574], [1.401, 2.115, 10.147], [1.712, 7.989, 5.776], [7.477, 10.008, 10.218], [2.556, 4.874, 15.789], [2.266, 5.711, 20.732], [5.154, 2.156, 18.425], [10.24, 2.216, 20.526], [6.796, 9.548, 16.608], [2.267, 9.212, 20.735], [10.073, 1.802, 18.104], [9.952, 5.919, 18.287], [8.726, 2.149, 16.69], [5.506, 5.672, 18.386], [5.484, 7.838, 15.109], [3.733, 9.21, 22.133], [6.397, 0.467, 21.031], [7.512, 2.218, 20.733], [4.985, 5.716, 20.549], [6.397, 7.465, 21.031], [7.041, 2.653, 14.45], [5.028, 0.464, 22.505], [4.02, 9.706, 16.18], [7.843, 3.967, 22.549], [7.424, 9.217, 18.447], [6.298, 3.885, 18.974], [3.446, 1.5, 17.655], [7.51, 9.217, 20.736], [6.179, 5.401, 16.582], [3.733, 2.21, 22.133], [8.99, 2.216, 22.113], [10.282, 7.466, 22.48], [7.842, 0.468, 22.548], [10.238, 5.715, 20.526], [3.732, 5.71, 22.131], [4.984, 9.216, 20.55], [6.078, 2.362, 16.715], [2.467, 0.392, 15.888], [2.585, 7.46, 22.549], [0.944, 0.395, 18.895], [2.585, 3.961, 22.549], [5.028, 7.462, 22.506], [1.153, 0.461, 21.014], [8.247, 5.163, 14.796], [0.703, 7.654, 15.002], [1.153, 3.96, 21.011], [9.028, 7.864, 18.419], [2.584, 0.46, 22.554], [2.568, 3.262, 16.94], [8.99, 5.714, 22.113], [7.5, 3.828, 16.209], [8.71, 4.596, 17.696], [10.283, 3.962, 22.482], [1.041, 4.299, 18.541], [10.28, 0.465, 22.481], [5.028, 3.964, 22.507], [6.398, 7.472, 18.902], [4.986, 2.217, 20.55], [9.099, 10.454, 18.114], [1.163, 7.338, 18.927], [0.226, 9.091, 18.271], [3.882, 6.646, 17.647], [2.268, 2.209, 20.735], [3.991, 6.467, 15.643], [1.152, 7.462, 21.011], [8.989, 9.215, 22.113], [5.144, 1.964, 13.98], [7.512, 5.716, 20.734], [3.856, 4.088, 18.264], [3.065, 5.069, 12.503], [7.843, 7.465, 22.548], [6.397, 3.966, 21.032], [10.238, 9.215, 20.526], [1.051, 9.35, 16.419], [3.504, 2.204, 15.222], [6.339, 0.465, 18.933], [7.323, 1.008, 15.835], [1.142, 2.91, 13.427], [1.02, 1.915, 16.709], [8.754, 8.446, 10.492], [1.85, 4.584, 13.946], [1.721, 7.428, 8.634], [7.259, 3.053, 12.176], [2.47, 5.765, 18.647], [9.884, 0.959, 12.764], [6.643, 6.29, 14.75], [8.277, 9.384, 12.388], [2.567, 7.399, 14.693], [2.099, 5.734, 11.109], [6.737, 1.097, 12.166]]}, "structure_after_r2SCAN": {"cell_angstrom": [10.5, 10.5, 28.0], "elements": "O Si Si Si O O O Si O O O O O O O Si O O Si Si O O Si O O Si O O Si O Si O Si O Si O O O Si O O O O O Si Si O O O Si O O O O Si O O Si O O O O O Si O Si O Si Si Si O O O O Hf O O O Hf Hf O Hf O Hf Hf O O Hf O O O O Hf O O O O Hf Hf O O O Hf O O Hf O O O O Hf O Hf Hf O O Hf Hf Hf O O O O O O O O O Hf O O Hf Hf Hf Hf O O O O Hf O O O O Mg O O Li Mg Li Mg Mg O Li O O Li O", "tags": "00010101100101010011101101110001011110000001000010010101011110101100010112121211111222221212111212222222112122211212121121221211112122121122211111111111111111", "positions_angstrom": [[7.743, 0.365, 5.78], [9.655, 6.299, 8.399], [7.18, 1.645, 6.655], [8.131, 5.848, 10.868], [1.966, 5.513, 5.982], [2.379, 3.449, 9.83], [10.245, 7.582, 7.614], [1.68, 8.9, 10.522], [2.17, 1.152, 11.209], [6.762, 8.245, 5.586], [7.498, 1.3, 8.233], [7.626, 4.394, 10.625], [8.402, 5.485, 7.748], [4.317, 0.823, 12.588], [0.429, 5.288, 8.321], [9.883, 9.807, 12.472], [3.124, 0.401, 7.007], [3.268, 7.054, 7.745], [5.716, 9.245, 15.356], [4.772, 4.889, 12.826], [5.491, 6.213, 12.18], [9.973, 4.476, 6.029], [5.664, 7.333, 11.064], [2.184, 0.082, 13.868], [5.882, 6.712, 7.573], [9.476, 5.114, 13.394], [7.157, 7.117, 10.471], [5.722, 8.865, 11.661], [1.796, 0.036, 7.876], [5.55, 1.588, 6.456], [4.544, 6.226, 8.331], [1.566, 7.327, 10.449], [3.195, 3.532, 8.423], [9.367, 6.544, 9.936], [10.468, 2.413, 12.484], [0.152, 9.486, 11.006], [9.332, 3.599, 12.716], [1.057, 1.199, 8.771], [6.973, 10.341, 8.782], [4.412, 6.795, 5.446], [4.245, 4.676, 7.949], [9.366, 8.758, 5.594], [4.045, 2.17, 8.532], [5.193, 5.075, 14.393], [7.913, 9.271, 6.175], [8.308, 4.665, 6.351], [7.144, 5.593, 5.547], [2.264, 9.379, 8.922], [0.322, 6.399, 16.305], [2.872, 6.86, 6.167], [5.365, 10.351, 8.424], [4.655, 6.818, 9.837], [7.734, 9.245, 7.824], [2.767, 9.302, 11.642], [6.051, 6.814, 5.961], [0.098, 2.56, 10.841], [7.751, 3.126, 6.325], [6.915, 10.045, 11.779], [10.422, 8.836, 13.617], [6.192, -0.06, 14.332], [0.479, 5.726, 13.545], [1.903, 3.441, 7.411], [8.652, 6.106, 12.388], [0.908, 4.65, 6.888], [5.418, 3.455, 12.452], [2.863, 0.257, 12.404], [0.64, 10.018, 6.905], [0.274, 8.526, 6.414], [4.538, 0.976, 7.574], [1.458, 2.089, 10.131], [1.712, 7.989, 5.776], [7.467, 9.955, 10.202], [2.766, 4.795, 15.673], [2.596, 5.554, 20.49], [5.481, 1.992, 18.189], [10.569, 2.059, 20.283], [7.032, 9.391, 16.365], [2.597, 9.054, 20.493], [10.254, 1.757, 17.837], [10.306, 5.683, 18.043], [9.02, 1.803, 16.298], [5.848, 5.5, 18.15], [5.678, 7.7, 14.908], [4.062, 9.053, 21.89], [6.727, 0.31, 20.788], [7.842, 2.061, 20.491], [5.314, 5.559, 20.306], [6.727, 7.308, 20.788], [7.298, 2.6, 14.224], [5.357, 0.307, 22.263], [4.262, 9.662, 15.923], [8.173, 3.81, 22.307], [7.702, 9.048, 18.204], [6.67, 3.69, 18.718], [3.709, 1.409, 17.502], [7.839, 9.06, 20.493], [6.787, 5.222, 16.494], [4.062, 2.053, 21.89], [9.319, 2.058, 21.871], [10.611, 7.309, 22.238], [8.171, 0.311, 22.306], [10.568, 5.558, 20.283], [4.061, 5.553, 21.888], [5.314, 9.059, 20.307], [6.345, 2.141, 16.417], [2.657, 0.335, 15.788], [2.914, 7.303, 22.306], [1.208, 0.29, 18.654], [2.914, 3.803, 22.306], [5.358, 7.305, 22.263], [1.482, 0.304, 20.771], [8.673, 5.02, 14.772], [0.876, 7.626, 14.868], [1.482, 3.803, 20.768], [9.324, 7.662, 18.15], [2.914, 0.303, 22.311], [2.826, 3.194, 16.865], [9.319, 5.557, 21.87], [7.892, 3.558, 16.016], [9.396, 3.938, 17.613], [10.613, 3.805, 22.239], [1.493, 4.225, 18.351], [10.61, 0.308, 22.239], [5.358, 3.807, 22.264], [6.708, 7.308, 18.674], [5.315, 2.06, 20.307], [9.339, 10.3, 17.947], [1.437, 7.16, 18.662], [0.457, 8.99, 18.129], [4.248, 6.535, 17.379], [2.597, 2.052, 20.492], [4.112, 6.41, 15.405], [1.482, 7.304, 20.768], [9.318, 9.058, 21.871], [5.353, 1.881, 13.891], [7.841, 5.559, 20.491], [4.243, 3.993, 18.045], [3.202, 5.012, 12.603], [8.172, 7.308, 22.305], [6.727, 3.809, 20.789], [10.567, 9.058, 20.283], [1.268, 9.19, 16.245], [3.693, 2.13, 15.08], [6.636, 0.315, 18.687], [7.61, 0.751, 15.513], [1.191, 2.763, 13.384], [1.265, 1.863, 16.548], [8.732, 8.444, 10.452], [1.964, 4.369, 13.93], [1.698, 7.045, 8.758], [7.378, 3.022, 12.071], [2.847, 5.709, 18.449], [9.871, 0.905, 12.754], [6.952, 6.137, 14.8], [8.304, 9.345, 12.348], [2.71, 7.372, 14.445], [1.936, 6.188, 11.863], [6.784, 1.099, 12.042]]}, "run_times": ["melt and quench of 2 cells with the learned potential PET-MAD, 64 runs (158 atoms): 2,810 to 4,881 s each on 4 vCPUs (AMD EPYC, Intel Xeon).", "r²SCAN relaxation, 128 runs (158 atoms): 86 to 916 s each on 16 vCPUs (AMD EPYC, Intel Xeon).", "HSE06 single point, 4 runs (158 atoms): 367 to 1,049 s each on 16 vCPUs (AMD EPYC, Intel Xeon)."]}